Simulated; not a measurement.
{"formula": "ZrO2", "space_group": "P2_1/c", "property": "a dopant's or impurity's charge states, levels and formation energy", "of": {"defect": "Zn on Zr's site"}, "series": ["Guests on Zr's site in ZrO2 (P2_1/c)", "Zn on Zr's site in different crystals"], "results": {"r²SCAN": {"method": {"name": "r²SCAN supercell at one k-point, searched from several starting structures in PBEsol, corrected for its size, and set against HSE06's band edges, with the energies of the states that are stable or nearly so from a larger supercell of 144 atoms", "program": "VASP 6.6.1 for the supercells and the alignment of the band edges, and our DFT code for the host's permittivities, gap in HSE06 and competing phases, with our own scripts for the search, the relaxations and the size correction", "known_error": "As it's run here, against 16 measured levels of s and p elements on a site (12 in Si or Ge), this method was 0.09 eV off on average, or 7% of the gap (34% at worst), where guessing mid-gap is 31% off. That passed our mark. It gave no value for 2 more. The tests of the method as it's run here weren't blind: the calculation, and our rules for which values count, were refined after results on those cases had been seen, though nothing was fitted to them. Formation energies were checked only for 8 interstitial 3d metals in Si, and were 0.43 eV (16%) from measured ones on average, and mostly too low.", "formation_energies": "They are VASP's, all lowered by 0.06 eV, which is our DFT code's difference from it on single points at a charge of −2, each with its own elements. That is because VASP's PAW files here are lighter. At a charge of +2 the shifted energy still lies about 0.11 eV above our DFT code's."}, "values": {"host_band_gap_in_HSE06_eV": 5.21, "stable_charges": [1, 0, -2], "further_charges_may_be_stable": true, "transition_levels": [{"charges": "+1/0", "above_valence_band_eV": 1.0, "below_conduction_band_eV": 4.21}, {"charges": "0/-2", "above_valence_band_eV": 1.27, "below_conduction_band_eV": 3.94}], "formation_energy_with_fermi_level_at_valence_band_top_eV": {"+1": 2.64, "0": 3.64, "-2": 6.18}, "formation_energy_with_fermi_level_in_mid_gap_eV": 0.98, "growth_for_these_energies": {"favours_the_defect": "most", "chemical_potentials_from_elements_at_0_K_eV": {"Zn": -2.18, "Zr": -9.04}, "in_equilibrium_with": ["O₂ gas at 1000 K and 1 bar", "solid ZnO from the Materials Project"]}, "unpaired_electrons": {"+1": 1, "0": 0, "-2": 0}}, "bader_charges": {"method": "Bader's partition of r²SCAN's density in our DFT code, on VASP's structures and spins, in units of e. They are usually much smaller than formal charges.", "by_the_cell's_charge": {"+2": {"guest": 1.42, "atom_that_it_replaces": 2.69, "nearest_neighbours": [{"element": "O", "count": 6, "mean_charge": -1.11, "in_the_perfect_crystal": -1.35}]}, "+1": {"guest": 1.4, "atom_that_it_replaces": 2.69, "nearest_neighbours": [{"element": "O", "count": 6, "mean_charge": -1.16, "in_the_perfect_crystal": -1.35}]}, "0": {"guest": 1.41, "atom_that_it_replaces": 2.69, "nearest_neighbours": [{"element": "O", "count": 7, "mean_charge": -1.16, "in_the_perfect_crystal": -1.35}]}, "−2": {"guest": 1.4, "atom_that_it_replaces": 2.69, "nearest_neighbours": [{"element": "O", "count": 6, "mean_charge": -1.32, "in_the_perfect_crystal": -1.34}]}}}, "second_code": {"method": "Our DFT code repeated the stable states in r²SCAN as single points on VASP's structures and spins, with its own PAW files and its own energies of the elements. It then searched each for a lower electronic state, with the spin free and the atoms held. The structures, the band edges, any change in a larger supercell and any hydrogen-like estimate are taken from the first calculation, so those aren't checked.", "levels_above_valence_band": {"(+1/0)": {"VASP_eV": 1.0, "dft_eV": 1.07, "difference_as_percent_of_the_gap": 1.2}, "(0/−2)": {"VASP_eV": 1.27, "dft_eV": 1.27, "difference_as_percent_of_the_gap": 0.1}}, "formation_energy_from_the_elements_in_mid_gap": {"VASP_eV": 7.89, "dft_eV": 7.83, "difference_as_percent": -0.7}, "search_by_charge": {"+2": "It found no state more than 0.05 eV lower.", "+1": "It found no state more than 0.05 eV lower.", "0": "It found no state more than 0.05 eV lower.", "−2": "It found no state more than 0.05 eV lower."}}, "g0w0": {"method": "Our DFT code ran G₀W₀ from r²SCAN, without spin–orbit coupling, on the host's own cell, with a k-mesh of 3×3×3, and on the defect's closed shells, with the supercell's 72 sites and one k-point. A closed shell's quasiparticle gives the level with the atoms held, and our own code corrects that for the cell's size, taking its charge as a point. VASP's energy of the relaxation that follows is added where an electron leaves, and subtracted where one arrives. A level that takes several electrons at once is the mean of its steps. These levels weren't converged in the cell's size or checked against measurements, and a d or f level can depend strongly on the functional from which G₀W₀ starts.", "host's_gap_eV": 5.5, "levels": {"(+1/0)": {"r²SCAN's_level_as_percent_of_HSE06's_gap": 19, "no_value_in_G₀W₀": "Some of the charge went to a band."}, "(0/−2)": {"r²SCAN's_level_as_percent_of_HSE06's_gap": 24, "no_value_in_G₀W₀": "Some of the charge went to a band."}}}}, "HSE06": {"method": {"name": "HSE06 supercell at one k-point, with the atoms relaxed from where r²SCAN left them after a search in PBEsol, and corrected for its size, with r²SCAN's changes of energy in a larger supercell of 144 atoms", "program": "Our DFT code, after the semilocal runs in VASP 6.6.1, with our own scripts for the search, the relaxations and the size correction", "known_error": "As it's run here, against 18 measured levels of s and p elements on a site (13 in Si or Ge), this method was 0.08 eV off on average, or 9% of the gap (36% at worst), and mostly too high, where guessing mid-gap is 32% off. That passed our mark. The tests of the method as it's run here weren't blind: the calculation, and our rules for which values count, were refined after results on those cases had been seen, though nothing was fitted to them."}, "values": {"host_band_gap_eV": 5.29, "stable_charges": [1, 0, -2], "further_charges_may_be_stable": true, "transition_levels": [{"charges": "+1/0", "above_valence_band_eV": 1.14, "below_conduction_band_eV": 4.15}, {"charges": "0/-2", "above_valence_band_eV": 1.39, "below_conduction_band_eV": 3.9}]}}, "DD-RSH-CAM": {"method": {"name": "DD-RSH-CAM supercell at one k-point, with the atoms relaxed from where r²SCAN left them after a search in PBEsol, and corrected for its size, with r²SCAN's changes of energy in a larger supercell of 144 atoms", "program": "Our DFT code, after the semilocal runs in VASP 6.6.1, with our own scripts for the search, the relaxations and the size correction", "known_error": "As it's run here, against 16 measured levels of s and p elements on a site (13 in Si or Ge), this method was 0.10 eV off on average, or 10% of the gap (42% at worst), and mostly too high, where guessing mid-gap is 31% off. That passed our mark. It gave no value for 2 more. The tests of the method as it's run here weren't blind: the calculation, and our rules for which values count, were refined after results on those cases had been seen, though nothing was fitted to them."}, "values": {"host_band_gap_eV": 6.33, "stable_charges": [1, 0, -2], "further_charges_may_be_stable": true, "transition_levels": [{"charges": "+1/0", "above_valence_band_eV": 1.92, "below_conduction_band_eV": 4.41}, {"charges": "0/-2", "above_valence_band_eV": 2.08, "below_conduction_band_eV": 4.25}]}}}, "agreement": "The functionals r²SCAN, HSE06 and DD-RSH-CAM agree that this defect can turn positive (a donor level) or negative (an acceptor level), and that it is stable at a charge of +1, 0 and −2. A level counts here however deep it is, and needn't dope the crystal. Further charges may be stable in each. Of the levels that can be compared, (+1/0) differs most: r²SCAN, HSE06 and DD-RSH-CAM put it 19%, 22% and 30% of the way up their gaps, and differ by 11% of the gap. These results aren't independent: the hybrids start from r²SCAN's structures and spins, or from each other's, and try no other charge, and r²SCAN takes HSE06's band edges. At a charge of +2 their spins differ, with a net moment of 2 μB in r²SCAN, 0 μB in HSE06 and 0 μB in DD-RSH-CAM.", "formation_energy_from_the_elements_in_mid_gap": {"about": "The guest comes from its element at 0 K, and any atom that it replaces returns to its own, so no compound limits their chemical potentials. The Fermi level is in the middle of HSE06's gap, and each method has its own lowest charge there. The elements have r²SCAN's structures and magnetic orders in each method, but for weak moments and moves worth under 0.05 eV, and any change that r²SCAN found in a larger supercell is added in each. Unless it's noted otherwise, the r²SCAN and rev-vdW-DF2 values are VASP's, shifted by our DFT code's difference from it on single points in r²SCAN. The HSE06 value comes from the same code and supercells as its levels, with no dispersion forces. The rev-vdW-DF2 value comes from single points in VASP on r²SCAN's structures and spins, at each charge within 0.5 eV of the lowest in r²SCAN. HSE06's and rev-vdW-DF2's formation energies haven't been checked against measurements. HSE06's value rests on elemental Zr, and a hybrid is poorly suited to a metal with partly filled d bands.", "r²SCAN": {"program": "VASP, shifted towards our DFT code", "charge": -2, "energy_eV": 7.83}, "HSE06": {"program": "our DFT code", "charge": -2, "energy_eV": 7.81, "by_charge_with_fermi_level_at_valence_band_top_eV": {"+1": 9.18, "0": 10.32, "−2": 13.1}}, "rev-vdW-DF2": {"program": "VASP, shifted towards our DFT code", "charge": -2, "energy_eV": 7.41}, "agreement": {"on_the_sign": "they agree", "spread_eV": 0.42, "spread_as_percent_of_the_mean_size": 5}}, "explaining_quantities": {"about": "These are for the first supercell, and the charges that came out stable, except those whose energy is only an estimate. Each functional relaxes from the last one's structure, and stops once it's predicted to gain under 8 meV more (16 in r²SCAN, after its first step), so distances may be a few hundredths of an Å off its own minimum, or still the last one's. One k-point can split bonds that should be equal, by as much as 6% for a soft centre in a narrow gap, and so a splitting of that size doesn't show a real distortion. A guest's move off its site may be false too. Orbitals are Kohn–Sham ones at the supercell's one k-point, which misses the band edges, and count from that functional's own valence-band top with no correction for the cell's charge, so they aren't transition levels. The nearest atoms needn't all be bonded.", "host_band_edges_on_r²SCAN's_structure_with_the_mean_potentials_aligned": {"r²SCAN": {"valence_band_top_eV": 0.0, "conduction_band_bottom_eV": 4.15}, "HSE06": {"valence_band_top_eV": -0.7, "conduction_band_bottom_eV": 4.51}}, "host_static_permittivity_in_r²SCAN_principal_values": [16.5, 21.0, 22.8], "r²SCAN": {"moments_and_shares": "within VASP's atomic spheres", "nearest_atoms_of_the_replaced_atom_Å": {"O": [2.06, 2.07, 2.15, 2.16, 2.17, 2.26, 2.26]}, "by_charge": {"+2": {"is_settled": false, "nearest_atoms_Å": {"O": [1.99, 2.0, 2.03, 2.06, 2.2, 2.29, 2.57]}, "guest_off_its_site_Å": 0.56, "largest_move_of_a_host_atom_Å": 1.31, "the_cell's_moment_μB": 2, "moment_on_the_guest_μB": 0.04, "highest_filled_orbital": {"eV": -0.05, "percent_on_the_guest": 1}, "lowest_empty_orbital": {"eV": 0.14, "percent_on_the_guest": 6}}, "+1": {"nearest_atoms_Å": {"O": [2.01, 2.01, 2.03, 2.04, 2.2, 2.35, 2.54]}, "guest_off_its_site_Å": 0.52, "largest_move_of_a_host_atom_Å": 1.28, "the_cell's_moment_μB": 1, "moment_on_the_guest_μB": 0.01, "highest_filled_orbital": {"eV": -0.01, "percent_on_the_guest": 6}, "lowest_empty_orbital": {"eV": 1.19, "percent_on_the_guest": 2}}, "0": {"nearest_atoms_Å": {"O": [1.99, 2.01, 2.08, 2.15, 2.38, 2.41, 2.42]}, "guest_off_its_site_Å": 0.3, "largest_move_of_a_host_atom_Å": 0.87, "the_cell's_moment_μB": 0, "highest_filled_orbital": {"eV": 0.22, "percent_on_the_guest": 5}, "lowest_empty_orbital": {"eV": 3.74, "percent_on_the_guest": 0}}, "-2": {"no_atom_moved_in_this_functional": true, "nearest_atoms_Å": {"O": [2.0, 2.05, 2.18, 2.22, 2.31, 2.37, 2.55]}, "guest_off_its_site_Å": 0.13, "largest_move_of_a_host_atom_Å": 0.19, "the_cell's_moment_μB": 0, "highest_filled_orbital": {"eV": 0.1, "percent_on_the_guest": 11}, "lowest_empty_orbital": {"eV": 4.36, "percent_on_the_guest": 0}}}}, "HSE06": {"moments_and_shares": "Hirshfeld's and Voronoi's, in our DFT code", "nearest_atoms_of_the_replaced_atom_Å": {"O": [2.06, 2.06, 2.15, 2.15, 2.17, 2.26, 2.27]}, "by_charge": {"+2": {"is_settled": false, "nearest_atoms_Å": {"O": [1.96, 1.99, 2.01, 2.05, 2.06, 2.67, 2.71]}, "guest_off_its_site_Å": 0.81, "largest_move_of_a_host_atom_Å": 1.57, "the_cell's_moment_μB": 0, "highest_filled_orbital": {"eV": -0.07, "percent_on_the_guest": 7}, "lowest_empty_orbital": {"eV": 5.2, "percent_on_the_guest": 1}}, "+1": {"nearest_atoms_Å": {"O": [2.01, 2.04, 2.05, 2.06, 2.23, 2.39, 2.58]}, "guest_off_its_site_Å": 0.54, "largest_move_of_a_host_atom_Å": 1.36, "the_cell's_moment_μB": 1, "moment_on_the_guest_μB": 0.01, "highest_filled_orbital": {"eV": -0.03, "percent_on_the_guest": 1}, "lowest_empty_orbital": {"eV": 2.82, "percent_on_the_guest": 1}}, "0": {"nearest_atoms_Å": {"O": [2.0, 2.02, 2.08, 2.17, 2.4, 2.43, 2.44]}, "guest_off_its_site_Å": 0.31, "largest_move_of_a_host_atom_Å": 0.89, "the_cell's_moment_μB": 0, "highest_filled_orbital": {"eV": 0.21, "percent_on_the_guest": 2}, "lowest_empty_orbital": {"eV": 5.28, "percent_on_the_guest": 0}}, "-2": {"nearest_atoms_Å": {"O": [2.01, 2.06, 2.19, 2.21, 2.32, 2.38, 2.56]}, "guest_off_its_site_Å": 0.13, "largest_move_of_a_host_atom_Å": 0.2, "the_cell's_moment_μB": 0, "highest_filled_orbital": {"eV": 0.02, "percent_on_the_guest": 1}, "lowest_empty_orbital": {"eV": 5.48, "percent_on_the_guest": 0}}}}, "DD-RSH-CAM": {"moments_and_shares": "Hirshfeld's and Voronoi's, in our DFT code", "nearest_atoms_of_the_replaced_atom_Å": {"O": [2.05, 2.07, 2.14, 2.14, 2.16, 2.27, 2.29]}, "by_charge": {"+2": {"is_settled": false, "nearest_atoms_Å": {"O": [1.97, 1.98, 2.01, 2.05, 2.06, 2.67, 2.72]}, "guest_off_its_site_Å": 0.82, "largest_move_of_a_host_atom_Å": 1.62, "the_cell's_moment_μB": 0, "highest_filled_orbital": {"eV": -0.1, "percent_on_the_guest": 0}, "lowest_empty_orbital": {"eV": 6.34, "percent_on_the_guest": 1}}, "+1": {"nearest_atoms_Å": {"O": [1.99, 2.04, 2.04, 2.06, 2.22, 2.4, 2.6]}, "guest_off_its_site_Å": 0.56, "largest_move_of_a_host_atom_Å": 1.45, "the_cell's_moment_μB": 1, "moment_on_the_guest_μB": 0.0, "highest_filled_orbital": {"eV": -0.03, "percent_on_the_guest": 0}, "lowest_empty_orbital": {"eV": 4.42, "percent_on_the_guest": 1}}, "0": {"nearest_atoms_Å": {"O": [2.0, 2.02, 2.07, 2.19, 2.37, 2.43, 2.46]}, "guest_off_its_site_Å": 0.31, "largest_move_of_a_host_atom_Å": 0.92, "the_cell's_moment_μB": 0, "highest_filled_orbital": {"eV": 0.18, "percent_on_the_guest": 2}, "lowest_empty_orbital": {"eV": 6.39, "percent_on_the_guest": 0}}, "-2": {"nearest_atoms_Å": {"O": [2.02, 2.06, 2.19, 2.2, 2.3, 2.42, 2.57]}, "guest_off_its_site_Å": 0.14, "largest_move_of_a_host_atom_Å": 0.21, "the_cell's_moment_μB": 0, "highest_filled_orbital": {"eV": 0.03, "percent_on_the_guest": 0}, "lowest_empty_orbital": {"eV": 6.54, "percent_on_the_guest": 0}}}}}, "structure": {"host": {"relaxed_in": "r²SCAN", "relaxed_by": "our DFT code", "cell": {"a": 5.153, "b": 5.225, "c": 5.33, "beta": 99.41}, "sites": [["Zr", "4e", 0.2239, 0.0421, 0.2903], ["O", "4e", 0.0504, 0.7427, 0.5221], ["O", "4e", 0.4311, 0.167, 0.6554]], "starting_structure": "a measured one from the Crystallography Open Database"}, "defect_in_r²SCAN": {"supercell_vectors_Å": [[6.014, -5.225, -5.27], [6.014, 5.225, -5.27], [3.43, 0.0, 10.51]], "the_16_nearest_atoms_from_the_guest_by_charge_Å": {"+2, not settled": [["O", -1.23, 1.29, 0.89], ["O", -0.69, -1.5, 1.12], ["O", -0.24, -1.32, -1.53], ["O", 1.96, 0.11, -0.61], ["O", 1.24, 0.74, 1.66], ["O", -0.56, 1.28, -1.82], ["O", 1.96, 1.37, -0.94], ["Zr", -2.23, -0.32, 2.08], ["Zr", -1.77, -2.5, -0.52], ["O", -3.0, -1.0, 0.22], ["Zr", -1.72, 2.75, -0.58], ["Zr", 0.1, 2.3, 2.41], ["Zr", -1.27, -0.23, -3.18], ["Zr", 2.97, -0.17, 2.15], ["O", 1.82, -1.8, 2.68], ["Zr", 0.12, -2.93, 2.46]], "+1": [["O", 1.97, 0.15, -0.36], ["O", -1.2, 1.27, 0.99], ["O", -0.68, -1.5, 1.19], ["O", -0.24, -1.39, -1.48], ["O", -0.61, 1.23, -1.72], ["O", 1.22, 0.72, 1.87], ["O", 1.94, 1.44, -0.79], ["Zr", -1.75, -2.5, -0.47], ["Zr", -2.22, -0.33, 2.16], ["O", -2.98, -0.99, 0.28], ["Zr", -1.72, 2.72, -0.48], ["Zr", -1.28, -0.29, -3.08], ["Zr", 0.09, 2.29, 2.52], ["Zr", 0.88, 2.31, -2.74], ["Zr", 2.96, -0.18, 2.21], ["O", 1.85, -1.84, 2.74]], "0": [["O", -0.67, -1.24, -1.41], ["O", 1.78, -0.84, 0.39], ["O", 1.1, 1.76, 0.2], ["O", -1.11, -1.3, 1.31], ["O", -1.56, 1.39, 1.13], ["O", -1.03, 1.41, -1.67], ["O", 1.12, 1.37, 1.66], ["Zr", -2.19, -2.3, -0.36], ["Zr", 2.58, -0.18, 2.19], ["Zr", -1.74, -0.14, -2.99], ["Zr", -2.65, -0.17, 2.28], ["Zr", -2.12, 2.84, -0.35], ["O", 2.19, -1.67, -2.3], ["O", 1.27, -1.52, 3.01], ["O", -3.46, -0.9, 0.44], ["Zr", -0.47, 2.49, 2.63]], "-2": [["O", 1.68, -1.05, 0.28], ["O", 1.03, 1.61, -0.75], ["O", -0.79, -1.41, -1.46], ["O", 0.67, 0.72, 1.98], ["O", -1.73, 1.17, 0.99], ["O", -1.26, -1.58, 1.23], ["O", -1.37, 1.21, -1.79], ["Zr", 2.35, -0.38, 2.16], ["Zr", -0.54, 2.19, 2.58], ["Zr", -2.31, -2.5, -0.44], ["Zr", 0.32, 2.2, -2.63], ["Zr", -2.29, 2.6, -0.44], ["Zr", -2.75, -0.37, 2.17], ["Zr", -1.9, -0.35, -3.05], ["O", 1.18, -1.92, 2.9], ["O", 2.06, -1.92, -2.38]]}}}, "notes": {"on all the methods": ["Charges from +2 to −4 were calculated, in a supercell of 72 atoms whose images lie 9.6 Å apart. There, at one mean-value k-point, away from Γ, VASP relaxed 125 defect structures with PBEsol, and then, with r²SCAN, the best at each charge that the defect held. A relaxation stops, often at its first step in the second functional, once it is predicted to gain under 4 meV more in the first or 8 meV in the second (16 after its first step), and that gain is counted. One that runs out of steps may have up to 50 meV left. The size correction (after Kumagai and Oba) uses a static permittivity of 17 to 23 by axis. Of the structures in PBEsol, 44 began from random distortions, at charges of +2, +1, 0, −1 and −2, and 20 of these came to no usable end. Where PBEsol left other forms near the best there, the lowest few were relaxed in r²SCAN too. Last, four in PBEsol began from the best structure of a nearby charge. That stage found no clearly lower state that is counted. Since the first supercell's size can decide between close structures, one more of them, at a charge of +2, was relaxed in r²SCAN in a larger one too. No clearly lower state came of that. Afterwards the best structure was relaxed again in r²SCAN with another net moment: 2 μB at +2. Such starting structures were picked by the spins that a hybrid or a second code had found in a first pass, by close d orbitals, or by the next charge's new spin. That gave a lower state, in the first supercell by 0.26 eV at +2 (from 0 to 2 μB).", "Only the nearest neighbours are listed, so longer bonds may be left out.", "Every value leaves out spin–orbit coupling, which in r²SCAN hardly changes the host's gap.", "The host was relaxed with its symmetry kept. On a coarser k-mesh that both codes took, VASP's gap with the supercell's PAW files differs from our DFT code's in HSE06 by +0.003 eV (+0.1%), and in DD-RSH-CAM by +0.014 eV (+0.2%).", "DD-RSH-CAM's share of exact exchange comes from the electronic permittivity in r²SCAN, and wasn't made self-consistent. Fitted to the screening in the random-phase approximation on r²SCAN's bands, its inverse range is 1.47 Å⁻¹.", "The search can still miss a lower structure. In 91 settled defects of a random sample, twelve further random starting structures at each charge that they held lowered the least energy at some Fermi level by over 0.1 eV in 11, in r²SCAN's first supercell. The median of those falls was 0.4 eV (17% of the gap), and the largest 1.9 eV. Counting unstable charges too, 27 of 424 states fell by over 0.1 eV. This record's values include no such further random structures.", "To scale any error here, 0.1 eV is 1.9% of this crystal's gap in HSE06. The tests and other runs of ours that the methods' notes cite mostly used earlier builds of the programs."], "on r²SCAN": ["Aligned by the mean electrostatic potential, HSE06's valence-band top lies 0.70 eV below r²SCAN's, and its conduction-band bottom 0.36 eV above r²SCAN's, whose gap is 4.15 eV with the supercell's settings. Unless it is said below, a deep level stays put while those edges move, so its depth changes by that edge's shift.", "With r²SCAN, VASP also relaxed the states that are stable or nearly so in a larger supercell, of 144 atoms whose images lie 12.5 Å apart, and corrected them likewise. That changed their energies by +0.12 eV at +2, +0.04 eV at +1, +0.07 eV at 0, +0.03 eV at −1, +0.03 eV at −1 with the hole trapped and +0.06 eV at −2. The results include those changes, while the structures and the relaxation that follows a capture are the first cell's. Any other charge takes the change of the nearest one that was repeated without a trapped carrier. Counting from the valence-band top, the first cell alone gave (+2/+1) at 0.54 eV; (+1/0) at 0.97 eV; (0/−2) at 1.28 eV. Not all of that is settled.", "The level (0/−2) takes more than one electron at once, but there the charge −1 lies 0.09 eV higher with its hole self-trapped (and its self-interaction taken out), so near that a negative U isn't shown.", "At a charge of −2, it has 6 O at 2.00 to 2.37 Å, where Zr had 7 O at 2.05 to 2.27 Å (of which 1 O is now 2.55 Å away). At a charge of 0, it has 7 O at 1.99 to 2.42 Å, where Zr had 7 O at 2.05 to 2.27 Å, and lies 0.3 Å off the site, and one O atom has moved 0.9 Å off its site, and two O have formed a bond of 1.51 Å. At a charge of +1, with one unpaired electron and 80% of the atoms' spin on two O, it has 6 O at 2.01 to 2.35 Å, where Zr had 7 O at 2.05 to 2.27 Å (of which 1 O is now 2.54 Å away), and lies 0.5 Å off the site, and one O atom has moved 1.3 Å off its site, and two O have formed a bond of 1.35 Å. At a charge of +2, with two unpaired electrons and 59% of the atoms' spin on two O, it has 6 O at 1.99 to 2.29 Å, where Zr had 7 O at 2.05 to 2.27 Å (of which 1 O is now 2.57 Å away), and lies 0.6 Å off the site, and one O atom has moved 1.3 Å off its site, and two O have formed a bond of 1.30 Å.", "The following capture's numbers are only for information, and aren't settled, since one of its two states is never stable. At a charge of −1 the defect can capture an electron from the conduction-band bottom, which frees 4.02 eV. The atoms then move, by 2.1 amu^½ Å in mass-weighted distance, and give 0.97 eV to phonons, so the emission peaks at 3.05 eV. Of that relaxation, 0.30 eV is the correction for the cell's size, mostly for the ions' polarisation beyond it. The motion and its forces are only those within the cell. By the forces that set off that motion, the phonons' mean energy is 54 meV, and so the Huang–Rhys factor is 18. That makes the band 0.54 eV wide at half its height in the cold, and 0.61 eV at 300 K. The two states' parabolas cross 2.4 eV up, which is the classical barrier to capture without light. Any error in HSE06's gap passes into these energies. This capture is at the level (−1/−2), 1.18 eV above the valence-band top and 4.02 eV below the conduction-band bottom. That isn't among the levels above, since the state at a charge of −1 misses being stable by 0.09 eV where it comes nearest. In that state the hole traps itself. 59% of its orbital is on one O, with 21% in all on three more O and 6% on one Zn nearby. The first O's 2 bonds to Zr, of 2.00 Å, lengthen by 0.09 Å, and its bond to Zn, of 2.22 Å, lengthens by 0.13 Å.", "At a charge of +2 the last hole lies on the host, is repelled by the defect, and is bound by less than the valence-band top moves from r²SCAN to HSE06, so that charge isn't counted. Whether a charge more positive than +1 is stable isn't known, since that turns on an energy that this method can't give.", "These numbers aren't settled, and are only for information. With the Fermi level at the valence-band top, the formation energy came out at 2.17 eV at a charge of +2. Counted from the valence-band top, the runs put the level (+2/+1) at 0.47 eV.", "With the Fermi level at the valence-band top, the formation energy is 5.00 eV at a charge of −1. By these runs that charge is never stable.", "O₂ is taken as no richer than at 1000 K and 1 bar, and all else is at 0 K. With the Fermi level less than 2.12 eV below the conduction-band bottom its energy is below zero, so it would form until it had pushed the Fermi level back.", "HSE06 often makes so wide a gap too narrow, by a few tenths of an eV or, in the widest, by over 2 eV, so levels may lie further from one edge or both than is given, and one just inside the true gap may be missed. The edges' error also passes into the formation energies of charged states, and of those with a shallow or localised carrier.", "The chemical potentials rest on energies at 0 K in r²SCAN, by our DFT code, of the elements, the host and any competing phases, each relaxed within its symmetry and searched for lower magnetic states in small cells. Those phases were picked from lists of known and predicted crystals by earlier calculations and learned potentials' estimates, so one may have been missed. Unmeasured cells that seem to be only the host with a little of the guest weren't counted.", "Between the charges +2 and +1 this Zn's Bader charge changes by only 0.02 e, so the carriers that make that difference probably lie mostly on the host's atoms.", "Between the charges +1 and 0 this Zn's Bader charge changes by only 0.01 e, so the carriers that make that difference probably lie mostly on the host's atoms.", "Between the charges 0 and −2 this Zn's Bader charge changes by only 0.01 e, so the carriers that make that difference probably lie mostly on the host's atoms.", "This Zn has no valence electron left to give once the defect's charge is −2, so at 0 the further holes are on the host's atoms."], "on HSE06": ["Our DFT code then relaxed the perfect cell and seven of the defect's structures in HSE06, on the same lattice. The perfect cell's atoms moved by up to 0.01 Å, which gained 0.04 eV, and the defect's structures were given the same moves beforehand. The valence-band top and the gap of 5.29 eV are HSE06's by our DFT code for the crystal's own cell, whose atoms were relaxed likewise, but on a k-mesh and with its symmetry kept. That widened the gap by 0.08 eV.", "A charge of +2 isn't counted, since in r²SCAN the last carrier at +2 lies on the host, and is repelled by the defect.", "At each structure's end our DFT code searched for a lower electronic state, with the net spin free. The atoms were held in that search, so it can miss a state that is lower only once they have moved. For the states that count it found none more than 0.03 eV lower.", "With r²SCAN, VASP also relaxed the states that are stable or nearly so in a larger supercell, of 144 atoms whose images lie 12.5 Å apart, and corrected them likewise. That changed their energies by +0.12 eV at +2, +0.04 eV at +1, +0.07 eV at 0, +0.03 eV at −1 and +0.06 eV at −2. HSE06 wasn't run in that cell, and its energies at those charges are given the same changes. Any other charge takes the change of the nearest one that was repeated without a trapped carrier. Where its own hole is spread and not trapped, that state takes the change of the one without it.", "As the Fermi level rises through the gap, the defect's charge seems to go from +2 to +1, then 0, then −2. (+2/+1) isn't settled, and came out 1.01 eV above the valence-band top and 4.28 eV below the conduction-band bottom. (+1/0) lies 1.14 eV above the valence-band top and 4.15 eV below the conduction-band bottom. (0/−2) lies 1.39 eV above the valence-band top and 3.90 eV below the conduction-band bottom. It takes more than one electron at once (negative U), and there the charge −1 lies 0.36 eV higher.", "Counting from the valence-band top, the study from r²SCAN's energies, in HSE06's gap of 5.21 eV on r²SCAN's structure, has (+2/+1) at 0.46 eV; (+1/0) at 1.00 eV; (0/−2) at 1.27 eV. Not all of that study's levels are settled.", "At a charge of −2, it has 6 O at 2.01 to 2.38 Å, where Zr had 7 O at 2.05 to 2.27 Å (of which 1 O is now 2.56 Å away). At a charge of 0, it has 7 O at 2.00 to 2.44 Å, where Zr had 7 O at 2.05 to 2.27 Å, and lies 0.3 Å off the site, and one O atom has moved 0.9 Å off its site, and two O have formed a bond of 1.47 Å. At a charge of +1, with one unpaired electron and 87% of the atoms' spin on two O, it has 6 O at 2.01 to 2.39 Å, where Zr had 7 O at 2.05 to 2.27 Å (of which 1 O is now 2.58 Å away), and lies 0.5 Å off the site, and one O atom has moved 1.4 Å off its site, and two O have formed a bond of 1.30 Å. At a charge of +2, it has 5 O at 1.96 to 2.06 Å, where Zr had 7 O at 2.05 to 2.27 Å (of which 2 O are now 2.67 to 2.71 Å away), and lies 0.8 Å off the site, and one O atom has moved 1.6 Å off its site, and two O have formed a bond of 1.38 Å.", "The defect's own relaxation in HSE06 gained 1.56 eV at +2, 0.13 eV at +1, 0.05 eV at 0, 0.24 eV at −1 and 0.01 eV at −2.", "The following capture's numbers are only for information, and aren't settled, since one of its two states isn't counted as stable. At a charge of 0 the defect can capture an electron from the conduction-band bottom, which frees 3.54 eV. The atoms then move, by 6.2 amu^½ Å in mass-weighted distance, and give 3.69 eV to phonons, which is more than that, so it gives off no light. Of that relaxation, 0.27 eV is the correction for the cell's size, mostly for the ions' polarisation beyond it. The motion and its forces are only those within the cell. By the forces that set off that motion, the phonons' mean energy is 35 meV, and so the Huang–Rhys factor is 107. The two states' parabolas cross 0.00 eV up, which is the classical barrier to capture without light. Any error in HSE06's gap passes into these energies. This capture is at the level (0/−1), 1.75 eV above the valence-band top and 3.54 eV below the conduction-band bottom. That isn't among the levels above, since the state at a charge of −1 misses being stable by 0.36 eV where it comes nearest. In that state, with one unpaired electron and 70% of the atoms' spin on one O, it has 5 O at 2.00 to 2.34 Å, where Zr had 7 O at 2.05 to 2.27 Å (of which 2 O are now 2.50 Å away).", "HSE06 often makes so wide a gap too narrow, by a few tenths of an eV or, in the widest, by over 2 eV, so levels may lie further from one edge or both than is given, and one just inside the true gap may be missed.", "The search can miss holes that are trapped on separate anions, and the hybrid was given a further start for them only where its notes say so, on one choice of atoms. So a state with several holes may lie lower than any here, by some tenths of an eV or more, which would move or add levels on the valence band's side.", "This Zn has no valence electron left to give once the defect's charge is −2, so at 0 and +2 the further holes are on the host's atoms."], "on DD-RSH-CAM": ["Our DFT code then relaxed the perfect cell and seven of the defect's structures in DD-RSH-CAM, on the same lattice. The perfect cell's atoms moved by up to 0.06 Å, which gained 0.17 eV, and the defect's structures were given the same moves beforehand. The valence-band top and the gap of 6.33 eV are DD-RSH-CAM's by our DFT code for the crystal's own cell, whose atoms were relaxed likewise, but on a k-mesh and with its symmetry kept. That widened the gap by 0.17 eV. DD-RSH-CAM's share of exact exchange falls from 100% at short range to 21% at long range, which is the inverse of the crystal's electronic permittivity, and is half way between at 0.3 Å. Where a band edge is made of d levels whose shell isn't full, DD-RSH-CAM's gap can be far too wide: by 1 to 3 eV in the monoxides from MnO to NiO (Liu et al., 2020, J. Phys.: Condens. Matter 32, 015502). In our tests it is 0.7 eV too wide in TiO₂, whose shell is empty, and in LiCoO₂, whose cobalt has no moment, it is 6.5 eV where HSE06 gives 4.2.", "A charge of +2 isn't counted, since in r²SCAN the last carrier at +2 lies on the host, and is repelled by the defect.", "At each structure's end our DFT code searched for a lower electronic state, with the net spin free. The atoms were held in that search, so it can miss a state that is lower only once they have moved. For the states that count it found none more than 0.03 eV lower.", "With r²SCAN, VASP also relaxed the states that are stable or nearly so in a larger supercell, of 144 atoms whose images lie 12.5 Å apart, and corrected them likewise. That changed their energies by +0.12 eV at +2, +0.04 eV at +1, +0.07 eV at 0, +0.03 eV at −1 and +0.06 eV at −2. DD-RSH-CAM wasn't run in that cell, and its energies at those charges are given the same changes. Any other charge takes the change of the nearest one that was repeated without a trapped carrier. Where its own hole is spread and not trapped, that state takes the change of the one without it.", "As the Fermi level rises through the gap, the defect's charge seems to go from +2 to +1, then 0, then −2. (+2/+1) isn't settled, and came out 1.70 eV above the valence-band top and 4.63 eV below the conduction-band bottom. (+1/0) lies 1.92 eV above the valence-band top and 4.41 eV below the conduction-band bottom. (0/−2) lies 2.08 eV above the valence-band top and 4.25 eV below the conduction-band bottom. It takes more than one electron at once (negative U), and there the charge −1 lies 0.22 eV higher.", "Counting from the valence-band top, the study from r²SCAN's energies, in HSE06's gap of 5.2 eV, has (+2/+1) at 0.46 eV; (+1/0) at 1.00 eV; (0/−2) at 1.27 eV. That puts (+2/+1) 4.74 eV, (+1/0) 4.20 eV and (0/−2) 3.94 eV below HSE06's conduction-band bottom. Not all of that study's levels are settled.", "At a charge of −2, it has 6 O at 2.02 to 2.42 Å, where Zr had 7 O at 2.05 to 2.30 Å (of which 1 O is now 2.57 Å away). At a charge of 0, it has 7 O at 2.00 to 2.46 Å, where Zr had 7 O at 2.05 to 2.30 Å, and lies 0.3 Å off the site, and one O atom has moved 0.9 Å off its site, and two O have formed a bond of 1.45 Å. At a charge of +1, with one unpaired electron and 90% of the atoms' spin on two O, it has 6 O at 1.99 to 2.40 Å, where Zr had 7 O at 2.05 to 2.30 Å (of which 1 O is now 2.60 Å away), and lies 0.6 Å off the site, and one O atom has moved 1.4 Å off its site, and two O have formed a bond of 1.28 Å. At a charge of +2, it has 5 O at 1.97 to 2.06 Å, where Zr had 7 O at 2.05 to 2.30 Å (of which 2 O are now 2.67 to 2.72 Å away), and lies 0.8 Å off the site, and one O atom has moved 1.6 Å off its site, and two O have formed a bond of 1.38 Å.", "The defect's own relaxation in DD-RSH-CAM gained 2.34 eV at +2, 0.34 eV at +1, 0.08 eV at 0, 0.14 eV at −1 and 0.02 eV at −2.", "The following capture's numbers are only for information, and aren't settled, since one of its two states isn't counted as stable. At a charge of 0 the defect can capture an electron from the conduction-band bottom, which frees 4.03 eV. The atoms then move, by 6.3 amu^½ Å in mass-weighted distance, and give 3.98 eV to phonons, so the emission peaks at 0.05 eV. Of that relaxation, 0.27 eV is the correction for the cell's size, mostly for the ions' polarisation beyond it. The motion and its forces are only those within the cell. By the forces that set off that motion, the phonons' mean energy is 27 meV, and so the Huang–Rhys factor is 145. That makes the band 0.78 eV wide at half its height in the cold, and 1.12 eV at 300 K. The two states' parabolas cross 0.00 eV up, which is the classical barrier to capture without light. Any error in DD-RSH-CAM's gap passes into these energies. This capture is at the level (0/−1), 2.30 eV above the valence-band top and 4.03 eV below the conduction-band bottom. That isn't among the levels above, since the state at a charge of −1 misses being stable by 0.22 eV where it comes nearest. In that state, with one unpaired electron and 79% of the atoms' spin on one O, it has 5 O at 2.02 to 2.43 Å, where Zr had 7 O at 2.05 to 2.30 Å (of which 2 O are now 2.47 to 2.52 Å away).", "The search can miss holes that are trapped on separate anions, and the hybrid was given a further start for them only where its notes say so, on one choice of atoms. So a state with several holes may lie lower than any here, by some tenths of an eV or more, which would move or add levels on the valence band's side.", "This Zn has no valence electron left to give once the defect's charge is −2, so at 0 and +2 the further holes are on the host's atoms."]}, "run_times": ["HSE06 single point, with a search for lower states, in our DFT code, 2 runs (72 atoms): 16 s each on one H200.", "HSE06 relaxation, with a search for lower states, in our DFT code, 8 runs (72 atoms): 16 to 31 s each on one H200.", "HSE06 band edges of the host in our DFT code (12 atoms): 12 s on 16 vCPUs (AMD EPYC).", "HSE06 relaxation of the host's own cell in our DFT code (12 atoms): 41 s on 8 vCPUs (AMD EPYC).", "HSE06 band edges of the host in our DFT code (12 atoms): 31 s on 8 vCPUs (Intel Xeon).", "HSE06 relaxation, with a search for lower states, in our DFT code (72 atoms): 1,793 s on 8 vCPUs (AMD EPYC).", "DD-RSH-CAM single point, with a search for lower states, in our DFT code, 2 runs (72 atoms): 27 to 32 s each on one H200.", "DD-RSH-CAM relaxation, with a search for lower states, in our DFT code, 7 runs (72 atoms): 20 to 50 s each on one H200.", "DD-RSH-CAM band edges of the host in our DFT code (12 atoms): 20 s on 16 vCPUs (AMD EPYC).", "DD-RSH-CAM relaxation of the host's own cell in our DFT code (12 atoms): 230 s on 8 vCPUs (Intel Xeon).", "DD-RSH-CAM band edges of the host in our DFT code (12 atoms): 51 s on 8 vCPUs (AMD EPYC).", "DD-RSH-CAM relaxation, with a search for lower states, in our DFT code (72 atoms): 1,979 s on 8 vCPUs (AMD EPYC).", "HSE06 single point of a reference in our DFT code, 2 runs (2 atoms): 28 to 41 s each on 8 vCPUs (AMD EPYC).", "r²SCAN single point, with a search for lower states, in our DFT code, 5 runs (72 atoms): 45 to 314 s each on 8 vCPUs (AMD EPYC, Intel Xeon).", "r²SCAN single point of a reference in our DFT code, 2 runs (2 atoms): 6 to 8 s each on 8 vCPUs (AMD EPYC).", "G₀W₀ of the host in our DFT code (12 atoms): 22 s on 16 vCPUs (AMD EPYC).", "G₀W₀ of a doped supercell in our DFT code, 2 runs (72 atoms): 53 to 59 s each on 16 vCPUs (AMD EPYC)."]}